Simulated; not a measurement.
{"formula": "Mg4In2N", "space_group": "I4_1/amd", "property": "surface energy and work function", "of": {"face": "(1 0 3)", "termination": "Mg2In, with Mg2InN at 0.98 Å beneath it as cut"}, "method": {"name": "r²SCAN on a slab", "program": "dft", "known_error": "In our r²SCAN tests, work functions were 0.2 eV too low on average and up to 0.7 (37 faces of 16 crystals), and five elements' mean surface energies within 21% of measurement; compounds' are untested."}, "notes": ["The surface stress is rough: in our test on one face of a metal, it went from 0.8 to 1.9 N/m with the mesh and the thickness.", "The cut breaks 27.8 Mg–In (3.08 to 3.22 Å), 3.1 Mg–N (2.20 Å) and 1.5 In–In (2.96 Å) bonds per nm², for the two new faces together.", "The slab is bare and stoichiometric. A learned potential (PET-OMat) chose its cut and starting positions, from which r²SCAN relaxed it. A reconstruction may have been missed, and no other thickness was tried."], "values": {"surface_energy_J_per_m2": 0.99, "work_function_eV": 3.69, "tensile_surface_stress_averaged_over_directions_N_per_m": 0.7, "outer_atoms_move_out_from_slab_middle_A": {"In": 0.27, "Mg": -0.26}}, "structure": {"origin_choice": 2, "cell": {"a": 4.393, "c": 26.34}, "sites": [["Mg", "8e", 0, 0.25, 0.1231], ["Mg", "8e", 0, 0.25, 0.7945], ["In", "8e", 0, 0.25, 0.2875], ["N", "4a", 0, 0.75, 0.125]], "relaxed_in": "r²SCAN", "starting_structure": "a calculated one, made by putting other elements into a structure from the Materials Project or the Crystallography Open Database and relaxing it with the learned potential PET-OMat", "slab": {"atoms": 42, "thickness_A": 11.8, "surface_cell": {"a": 4.39, "b": 14.89, "gamma": 98.5}}}, "ground_state": {"method": "r²SCAN", "program": "dft", "energy_above_hull_meV_per_atom": 14, "magnetic_order": "none"}, "notes_on_the_results": {"notes": ["Another cut of this face gives 0.96 J/m²."]}, "run_times": {"this_property": ["The learned potential PET-OMat, first guess at the structure, which DFT may not use (14 atoms): 9 s on 4 vCPUs (AMD EPYC).", "The learned potential PET-OMat, screening and relaxations of candidate slabs, 4 runs (at most 112 atoms): from 45 s (1 face) to 3.6 min (13 faces) on 16 vCPUs (AMD EPYC), summing to 6.6 min.", "r²SCAN relaxation in a fixed cell, 4 runs (cell with vacuum): from 19 s (14 atoms, 81 k-points, 5 steps) to 65 s (42 atoms, 27 k-points, 4 steps) on 16 vCPUs, summing to 3.1 min.", "r²SCAN single point (42 atoms, 52 k-points, cell with vacuum): 5 s on one H100 GPU.", "r²SCAN single point, 6 runs: from 31 s (14 atoms, 169 k-points, cell with vacuum) to 3.8 min (42 atoms, 52 k-points, cell with vacuum) on 4 vCPUs, summing to 13 min.", "r²SCAN relaxation in a fixed cell (42 atoms, 27 k-points, cell with vacuum, 6 steps): 70 s on 16 vCPUs (AMD EPYC).", "r²SCAN single point (42 atoms, 52 k-points, cell with vacuum): 77 s on 16 vCPUs (AMD EPYC).", "Together these used 4.1 vCPU-hours and 5 s of an H100.", "These runs were for 5 cuts of its faces together."]}}